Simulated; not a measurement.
{"what": "The least recoil energy that knocks N off a surface, as in sputtering and in the ion step of plasma atomic layer etching", "surface": "bare Cu(111), then modified (added N: 3 in the cell, or 4.6 per nm²)", "kick": "It's given to the N atom, along the outward normal.", "series": "Other records change the material, its ending, the modifier, its coverage, the kicked atoms or the angle.", "method": "Born–Oppenheimer molecular dynamics in plane-wave PAW DFT, with r²SCAN in VASP, a cutoff of 400 eV and no dipole correction. It has a shifted 2×2 mesh, Gaussian smearing of 0.2 eV, whose free energy it follows, and the PAW files Cu and N.", "search": "The kicked atoms are given one common velocity, and the rest start still, at 0 K. Velocity Verlet moves them on VASP's forces, with no thermostat and a time step that keeps each move under about 0.1 Å. As bonds stretch, the electrons are solved again from spin-polarised starts, and a lower state is taken. A trial near the threshold then goes back to about where that state became the lower. The energy that it still gains is added to the outward motion of the kicked atoms and their ligands. A trial ends once the leading atom has turned back, or has come clear, with whatever it carries, by 2.5 Å more than the covalent radii's sum and at least 4 Å, or by 0.8 Å less once it's over the whole slab and pulled by under 0.2 eV/Å. One that does neither in 1.6 ps or 700 steps, or that nears the slab's next image, counts as not leaving. One that is clear counts as leaving if it has energy to spare. That is its kinetic energy along the normal, less the binding that remains and the numerical drift of the total energy, of which a hot molecule, or one with atoms that weren't kicked, is charged only its rise's share. The binding comes from the slab and the fragment calculated apart, each neutral and as it stands. Kicks are tried until one that takes it off and one that doesn't lie within 6%. That assumes that a stronger kick never does less, which can fail where the atom runs into others or can take them with it. Where that seemed likely, a weaker kick was tried too.", "limits": "This is one site and one direction, and counts only the first flight. What leaves is taken to be neutral, and the electrons stay in their lowest state that was found. Their total spin is free to change, which a real flight may be too quick for, and would then cost more. There are no vibrations, which would spread the threshold, and no spin–orbit coupling, which would lower it for a heavy open-shell atom. It isn't the ion energy at which sputtering begins, since an ion passes on only part of its energy, and that has to be turned outwards.", "check_against_measurements": "Three thresholds in r²SCAN were checked against electron-beam damage. A threshold's largest part is the energy to free an atom, which was checked by 24 elements' cohesive energies, without zero-point or spin–orbit terms. In r²SCAN those are a mean of 0.36 eV (6%) off, and the differences between elements 0.51 eV (25%), of which 94% have the right sign. The three thresholds meet the marks that were set beforehand, but those differences miss theirs, of 20%, so a comparison between elemental solids is rough. Its bonds to other elements weren't checked.", "slab": "Cu₆₀N₃, over 66 Å². The slab was cut from the bulk crystal, with 5 atomic layers. The lowest 2 are held at the bulk's places. The modified layer is the lowest, in r²SCAN+rVV10 in our DFT code, of those that learned potentials proposed after 5,702 trial structures. A plasma leaves a layer that is less ordered, and often thicker. Its lattice is r²SCAN+rVV10's, from our DFT code. Its free atoms were relaxed in r²SCAN in VASP, to a largest force of 0.04 eV/Å.", "threshold_in_r²SCAN": {"eV": 5.27, "between_eV": [5.262, 5.551], "found": "where the spare energy vanishes, by interpolation", "the_N_leaves_just_above_it_as": "N", "ratio_to_the_frozen_removal_energy": 1.09}, "the_kicked_atoms": {"about": "In r²SCAN, before the kick. Bonds are judged by distance, up to 1.25 times the covalent radii's sum, but none is counted between a compound's cations, and only one for an H on a non-metal. Bader's charges scatter by about 0.1 e between like atoms.", "kicked_mass_Da": 14.0, "depth_of_the_N_under_the_highest_atom_Å": 0.03, "bonds_to_the_rest_Å": {"N–Cu": [1.82, 1.83, 1.9, 1.92]}, "Bader_charges_e": {"the_kicked_N": -1.05, "mean_of_the_atoms_that_hold_it": {"Cu": 0.36}}}, "frozen_removal_energy": {"about": "The energy to take the kicked atoms far away with every atom frozen, theirs and the slab's, as single points on the r²SCAN structure. The slab and the free atoms are each neutral, and each the lowest that a few starting spins led to. The other methods start from r²SCAN's electronic states, and only rVV10 has long-range dispersion. Nothing relaxes, so it's more than a desorption energy.", "eV": {"r²SCAN": 4.82, "r²SCAN+rVV10": 4.95, "PBEsol": 5.62, "RPBE": 4.35}, "the_methods": "agree that it costs energy", "spread_eV": 1.27, "spread_%_of_r²SCAN's": 26.3, "moments_in_r²SCAN_μB": {"free N": 3, "the slab that is left": 0.0}}, "trials_in_r²SCAN": [{"kick_eV": 5.262, "outcome": "N comes clear, but would fall back", "after_fs": 125, "steps_calculated": 60, "highest_rise_Å": 3.45, "kinetic_energy_along_the_normal_eV": 0.1, "binding_that_remains_eV": 0.04, "spare_eV": -0.01, "drift_of_the_total_energy_%_of_the_kick": 1.3}, {"kick_eV": 5.551, "outcome": "N leaves", "after_fs": 88, "steps_calculated": 43, "highest_rise_Å": 3.49, "kinetic_energy_along_the_normal_eV": 0.47, "binding_that_remains_eV": 0.04, "spare_eV": 0.39, "gained_by_changes_of_spin_state_eV": 0.01, "drift_of_the_total_energy_%_of_the_kick": 0.7}, {"kick_eV": 7.049, "outcome": "N leaves", "after_fs": 50, "steps_calculated": 38, "highest_rise_Å": 3.29, "kinetic_energy_along_the_normal_eV": 2.14, "binding_that_remains_eV": 0.04, "spare_eV": 2.05, "gained_by_changes_of_spin_state_eV": 0.01, "drift_of_the_total_energy_%_of_the_kick": 0.7}], "the_slowest_flight_that_left": {"about": "In r²SCAN, after the kick of 5.551 eV. The rise, the kinetic energy and the pull are along the normal, for the centre of mass of the kicked atoms with any ligands that hung on them, less any that have broken away. Their moment is that within the PAW spheres, which hold only part of it.", "columns": ["fs", "rise_Å", "kinetic_energy_eV", "the_cell's_potential_energy_eV", "pull_back_eV_per_Å", "moment_μB"], "rows": [[6.31, 0.54, 4.66, 0.88, 3.19, 0.0], [13.8, 1.06, 2.65, 2.82, 3.6, 0.76], [24.16, 1.59, 1.34, 4.0, 1.54, 1.47], [35.41, 2.02, 0.87, 4.4, 0.73, 1.71], [51.41, 2.52, 0.61, 4.65, 0.33, 1.84], [71.06, 3.06, 0.5, 4.8, 0.1, 1.9]], "hardest_pull_eV_per_Å": 4.3, "at_a_rise_of_Å": 0.89, "as_N_comes_clear": {"angle_from_the_normal_deg": 27, "kinetic_energy_of_its_sideways_motion_eV": 0.12, "kinetic_energy_of_the_slab_eV": 0.2, "largest_move_of_an_atom_of_the_slab_Å": 0.31}}, "least_energy_of_a_particle_that_could_give_the_kick": {"about": "By the kinematics of one elastic head-on collision, from the r²SCAN threshold. They hold only for one direct hit from behind the atom, as by an electron that has crossed a thin foil, and aren't thresholds for a plasma's ions.", "an_ion_eV": {"He": 7.62, "Ne": 5.45, "Ar": 6.86, "Kr": 10.7, "Xe": 15.1}, "an_electron_keV": 32.6}, "tests_of_the_method": {"The frozen removal energy in r²SCAN on a shifted 4×4 mesh": {"eV": 4.8, "difference_eV": -0.02, "difference_%": -0.4}}, "structure": {"about": "In Å, with atoms counted from 0.", "cell": [[8.721, 0.0, 0.0], [-4.36, 7.553, 0.0], [0.0, 0.0, 23.0]], "symbols": ["Cu", "Cu", "Cu", "Cu", "Cu", "Cu", "Cu", "Cu", "Cu", "Cu", "Cu", "Cu", "Cu", "Cu", "Cu", "Cu", "Cu", "Cu", "Cu", "Cu", "Cu", "Cu", "Cu", "Cu", "Cu", "Cu", "Cu", "Cu", "Cu", "Cu", "Cu", "Cu", "Cu", "Cu", "Cu", "Cu", "Cu", "Cu", "Cu", "Cu", "Cu", "Cu", "Cu", "Cu", "Cu", "Cu", "Cu", "Cu", "Cu", "Cu", "Cu", "Cu", "Cu", "Cu", "Cu", "Cu", "Cu", "Cu", "Cu", "Cu", "N", "N", "N"], "positions": [[-1.454, 2.518, 2.0], [-1.454, 5.035, 2.0], [-3.634, 6.294, 2.0], [0.727, 1.259, 2.0], [0.727, 3.776, 2.0], [2.907, 0.0, 2.0], [2.907, 2.518, 2.0], [2.907, 5.035, 2.0], [0.727, 6.294, 2.0], [5.087, 1.259, 2.0], [5.087, 3.776, 2.0], [7.267, 0.0, 2.0], [-0.727, 1.259, 4.056], [-0.727, 3.776, 4.056], [-2.907, 5.035, 4.056], [1.454, 0.0, 4.056], [1.454, 2.518, 4.056], [-0.727, 6.294, 4.056], [3.634, 1.259, 4.056], [3.634, 3.776, 4.056], [1.454, 5.035, 4.056], [5.814, 0.0, 4.056], [5.814, 2.518, 4.056], [3.634, 6.294, 4.056], [-0.002, -0.006, 6.219], [0.005, 2.504, 6.132], [-2.186, 3.758, 6.11], [-2.191, 6.289, 6.14], [2.171, 1.262, 6.146], [-0.004, 5.03, 6.094], [4.352, 0.003, 6.103], [4.358, 2.513, 6.128], [2.188, 3.774, 6.112], [2.183, 6.294, 6.136], [6.539, 1.248, 6.139], [4.367, 5.031, 6.151], [-3.632, 6.28, 8.311], [0.727, 1.253, 8.303], [-1.435, 2.464, 8.184], [-1.474, 4.969, 8.136], [2.879, -0.008, 8.172], [0.752, 3.776, 8.13], [0.676, 6.3, 8.13], [5.043, 1.254, 8.199], [2.927, 2.544, 8.202], [2.915, 5.048, 8.185], [7.252, -0.017, 8.299], [5.102, 3.718, 8.21], [-2.718, 4.706, 10.261], [1.312, -0.558, 10.978], [-0.216, 1.402, 10.89], [-0.6, 3.715, 10.15], [-0.861, 6.206, 10.148], [1.62, 2.837, 10.259], [1.406, 5.161, 10.144], [5.433, -0.022, 10.238], [3.385, 1.192, 10.302], [3.691, 4.014, 10.305], [3.22, 6.637, 10.887], [6.01, 2.317, 10.315], [4.596, 5.439, 11.159], [-1.936, 0.799, 11.145], [1.677, 1.235, 11.125]], "held_atoms": [0, 1, 2, 3, 4, 5, 6, 7, 8, 9, 10, 11, 12, 13, 14, 15, 16, 17, 18, 19, 20, 21, 22, 23], "kicked_atoms": [62], "direction_of_the_kick": [0, 0, 1], "moves_of_over_0.2_Å_by_the_end_of_the_trial_at_5.551_eV": {"Cu 49": [0.15, 0.26, 0.08], "Cu 53": [-0.01, -0.21, 0.1], "N 62": [-0.69, -0.34, 3.49]}}, "run_times": ["r²SCAN relaxation in VASP (63 atoms): 1,473 s on 32 vCPUs (AMD EPYC).", "single point in VASP (r²SCAN), 7 runs (62 to 63 atoms): 340 to 1,142 s each on 32 vCPUs (AMD EPYC).", "single points of a free atom or molecule in VASP, in several spin states (r²SCAN) (1 atoms): 18 s on 16 vCPUs (AMD EPYC).", "a leg of a r²SCAN trajectory in VASP, 8 runs (63 atoms): 1,817 to 4,679 s each on 32 vCPUs (AMD EPYC, Intel Xeon).", "single points in VASP (r²SCAN, r²SCAN+rVV10, PBEsol, RPBE), 2 runs (62 to 63 atoms): 410 to 574 s each on 32 vCPUs (AMD EPYC).", "single points of a free atom or molecule in VASP, in several spin states (r²SCAN, r²SCAN+rVV10, PBEsol, RPBE) (1 atoms): 28 s on 16 vCPUs (AMD EPYC).", "r²SCAN single point in VASP, with Bader's charges by critic2 (63 atoms): 398 s on 32 vCPUs (AMD EPYC)."]}